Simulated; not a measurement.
{"formula": "NaBa4B10O18ClF2", "space_group": "P2_1/c", "property": "orbital make-up of the electronic states", "method": {"name": "r²SCAN, with Löwdin's projections of the states", "program": "our DFT code", "known_error": "In our tests on 61 crystals, our DFT code and VASP agreed within 0.05 eV on a centre and 1 point on a share nine times in ten, but another choice of orbitals often changes a share by 10 to 60% of itself, and typically moves a centre by 0.1 eV, or by 0.3 for an early metal's d and 0.7 for a metal's p."}, "notes": ["Our DFT code projects the states on free atoms' orbitals, made orthogonal by Löwdin's method, and our own script averages over energy, so counts and shares are approximate.", "A shell's centre is the mean energy of the middle 80% of its filled states, over all its element's atoms, and its marks are the means around their 10% and 90% points. Its count includes its share of the bonds, so a formally empty shell has one too.", "What a shell has below the lowest energy that is counted, as in the 2s bands of N, O and F, is left out, so its count can be short.", "Energies are from the valence-band top, and states are counted down to −12 eV, or −17 for Ba 5p. A shell may have gaps between its marks, so its centre is a mean and needn't be a level. Weight in a distant band can pull a mark far out, and the centre too.", "The shares of the highest filled and the lowest empty state are means over any states that are degenerate with them. Those within 0.3 eV can differ, since a flatter band nearby can outweigh that state.", "The empty d shell of Ba is projected on for the shares, and not for the counts.", "The d shell of Ba is wide enough to take in part of the neighbours' states, so its weight in the filled states can be too high.", "These states are calculated without spin–orbit coupling, which would split Ba 5p.", "The remaining notes are on the crystal's structure and ground state.", "The gap in r²SCAN is typically 20 to 30% too narrow, by our tests."], "caution": "Some of these results are doubtful; see the notes after them.", "structure": {"cell": {"a": 6.74, "b": 11.453, "c": 13.118, "beta": 118.99}, "sites": [["Na", "2a", 0, 0, 0], ["Ba", "4e", 0.3023, 0.0319, 0.8034], ["Ba", "4e", 0.3595, 0.2049, 0.5309], ["B", "4e", 0.053, 0.2012, 0.1947], ["B", "4e", 0.1607, 0.7188, 0.6993], ["B", "4e", 0.2172, 0.7274, 0.5263], ["B", "4e", 0.2556, 0.0088, 0.2562], ["B", "4e", 0.4821, 0.191, 0.2877], ["O", "4e", 0.0404, 0.2487, 0.2943], ["O", "4e", 0.0549, 0.0678, 0.196], ["O", "4e", 0.0775, 0.6996, 0.5709], ["O", "4e", 0.1531, 0.7327, 0.4117], ["O", "4e", 0.2644, 0.24, 0.1989], ["O", "4e", 0.2698, 0.6091, 0.764], ["O", "4e", 0.3429, 0.695, 0.2472], ["O", "4e", 0.4455, 0.7432, 0.6023], ["O", "4e", 0.4566, 0.0672, 0.3111], ["Cl", "2c", 0, 0, 0.5], ["F", "4e", 0.3392, 0.0596, 0.0224]], "relaxed_in": "r²SCAN", "starting_structure": "a measured one from the Crystallography Open Database"}, "values": {"filled_shells": {"Ba 5p": {"electrons_per_atom": 5.9, "centre_eV": -10.2, "lower_mark_eV": -10.4, "upper_mark_eV": -9.0}, "B 2p": {"electrons_per_atom": 1.1, "centre_eV": -5.33, "lower_mark_eV": -7.8, "upper_mark_eV": -2.5}, "O 2p": {"electrons_per_atom": 5.0, "centre_eV": -3.08, "lower_mark_eV": -7.5, "upper_mark_eV": -0.7}, "Cl 3p": {"electrons_per_atom": 5.8, "centre_eV": -0.57, "lower_mark_eV": -1.2, "upper_mark_eV": -0.1}, "F 2p": {"electrons_per_atom": 5.8, "centre_eV": -2.24, "lower_mark_eV": -2.6, "upper_mark_eV": -1.7}}, "shares_within_0.3_eV_of_the_valence_band_top_percent": {"O 2p": 67, "Cl 3p": 29, "Ba 5d": 1, "B 2p": 1, "the rest": 2}, "shares_within_0.3_eV_of_the_conduction_band_bottom_percent": {"Ba 5d": 37, "O 2p": 4, "B 2p": 3, "F 2p": 1, "the rest": 55}, "shares_of_the_highest_filled_state_percent": {"O 2p": 65, "Cl 3p": 32, "Ba 5d": 1, "the rest": 1}, "shares_of_the_lowest_empty_state_percent": {"Ba 5d": 27, "O 2p": 2, "B 2p": 2, "the rest": 68}}, "ground_state": {"method": "r²SCAN", "program": "our DFT code", "energy_above_hull_meV_per_atom": 0, "magnetic_order": "none"}, "notes_on_the_results": {"notes": ["The highest energy at which Ba 5p holds most of the states is −10.02 eV, and the next band begins 0.90 eV above that.", "The rest of the states lies in shells that aren't named, such as most elements' outer s, or in no orbital, as between the atoms. At the conduction-band bottom it is so large that the named shells are a poor description. Most metals' empty p shells aren't projected on, so their neighbours' counts and shares take in part of that weight."]}, "run_times": {"this_property": ["Our DFT code, r²SCAN single point with density of states, 2 runs (72 atoms, 36 k-points, 225-point k-mesh for the density of states): 4.4 to 4.5 min each on 16 vCPUs (AMD EPYC).", "Of these, the runs added for the analysis of the shells (methods run: r²SCAN) used 71 vCPU-minutes.", "Of these, the runs added for the analysis of the band edges (methods run: r²SCAN) used 71 vCPU-minutes.", "A calculation may also rest on runs that weren't added for it."]}}